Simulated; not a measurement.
{"formula": "Cu12Au3Zn", "space_group": "P4/mmm", "property": "plasma frequency and Fermi velocity", "method": {"name": "r²SCAN", "program": "The DFT code and BoltzTraP2 26.3.1", "known_error": "In our tests on 28 metals, its plasma frequencies missed the measured ones by 13% in the median and were mostly too high, most of all in the magnets Fe and FeSn, at 1.7 and 2.6 times the measured."}, "notes": ["BoltzTraP2 interpolated the bands from 11988 irreducible k-points. The sums over the Fermi surface are at 300 K, without spin–orbit coupling. The plasma frequency is Drude's, unscreened. All electrons are taken to have one mean free path λ, which isn't calculated. Correlations that make electrons heavier are left out."], "values": {"plasma_frequency_eV": 7.82, "rms_fermi_velocity_1e5_m_per_s": 10.3, "resistivity_times_mean_free_path_1e-16_ohm_m2": 8.55, "lowest_plasma_frequency_eV": 7.77, "highest_plasma_frequency_eV": 7.93, "resistivity_times_mean_free_path_along_best_axis_1e-16_ohm_m2": 8.52, "resistivity_times_mean_free_path_along_worst_axis_1e-16_ohm_m2": 8.56}, "structure": {"cell": {"a": 3.711, "c": 14.825}, "sites": [["Cu", "1a", 0, 0, 0], ["Cu", "1b", 0, 0, 0.5], ["Cu", "2g", 0, 0, 0.2554], ["Cu", "4i", 0, 0.5, 0.1272], ["Cu", "4i", 0, 0.5, 0.382], ["Au", "1c", 0.5, 0.5, 0], ["Au", "2h", 0.5, 0.5, 0.2539], ["Zn", "1d", 0.5, 0.5, 0.5]], "relaxed_in": "r²SCAN", "starting_structure": "a calculated one from the Alexandria database"}, "ground_state": {"method": "r²SCAN", "program": "dft", "energy_above_hull_meV_per_atom": 8, "magnetic_order": "none"}, "notes_on_the_results": {"notes": ["The plasma frequency is 7.77 eV in the ab plane and 7.93 along c, with a root mean square of 7.82. On their own k-mesh, these sums have 0.28 states per eV and atom at the Fermi level.", "The resistivity times λ is 8.56 × 10⁻¹⁶ Ω m² in the ab plane and 8.52 along c, with a harmonic mean of 8.55."]}, "run_times": {"this_property": ["r²SCAN single point with band energies, 46 runs (16 atoms, 256 k-points): from 17 s (bands at 56 k-points) to 80 s (bands at 320 k-points) on 16 vCPUs, summing to 27 min.", "BoltzTraP2, band interpolation and Boltzmann transport, 5 runs (16 atoms, 11 bands): from 17 s (56 irreducible k-points) to 31 s (1,708 irreducible k-points) on 4 vCPUs (Intel Xeon), summing to 1.9 min.", "BoltzTraP2, band interpolation and Boltzmann transport, 2 runs (16 atoms, 11 bands): 2.0 min (4,407 irreducible k-points) and 13 min (11,988 irreducible k-points) on 32 vCPUs.", "Together these used 15 vCPU-hours."]}}